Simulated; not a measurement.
{"formula": "NiAuBi2", "space_group": "P-3m1", "property": "surface energy and work function", "of": {"face": "(1 0 -1 0)", "termination": "Bi, with NiAu at 1.26 Å beneath it as cut"}, "method": {"name": "r²SCAN on a slab", "program": "dft", "known_error": "In our r²SCAN tests, work functions were 0.2 eV too low on average and up to 0.7 (37 faces of 16 crystals), and five elements' mean surface energies within 21% of measurement; compounds' are untested."}, "notes": ["The slab has no spin, so any moment that Ni would take up at the face is left out.", "The surface stress is rough: in our test on one face of a metal, it went from 0.8 to 1.9 N/m with the mesh and the thickness.", "The cut breaks 8.4 Au–Bi (2.97 Å), 8.4 Bi–Bi (3.40 Å) and 8.4 Ni–Bi (2.77 Å) bonds per nm², for the two new faces together.", "The slab is bare and stoichiometric. A learned potential (PET-OMat) chose its cut and starting positions, from which r²SCAN relaxed it. A reconstruction may have been missed, and no other thickness was tried.", "The values leave out spin–orbit coupling."], "structure": {"cell": {"a": 4.36, "c": 5.457}, "sites": [["Ni", "1a", 0, 0, 0], ["Au", "1b", 0, 0, 0.5], ["Bi", "2d", "1/3", "2/3", 0.2098]], "relaxed_in": "r²SCAN", "starting_structure": "a calculated one, made by putting other elements into a structure from the Materials Project or the Crystallography Open Database and relaxing it with the learned potential PET-OMat", "slab": {"atoms": 16, "thickness_A": 15.1, "surface_cell": {"a": 4.36, "b": 5.46, "gamma": 90.0}}}, "values": {"surface_energy_J_per_m2": 0.57, "work_function_eV": 4.21, "tensile_surface_stress_averaged_over_directions_N_per_m": 1.5, "outer_atoms_move_out_from_slab_middle_A": {"Bi": -0.14}}, "ground_state": {"method": "r²SCAN", "program": "dft", "energy_above_hull_meV_per_atom": 0, "magnetic_order": "none"}, "run_times": {"this_property": ["The learned potential PET-OMat, first guess at the structure, which DFT may not use (4 atoms): 7 s on 4 vCPUs (Intel Xeon).", "The learned potential PET-OMat, screening and relaxations of candidate slabs, 3 runs (at most 112 atoms): from 32 s (1 face) to 98 s (12 faces) on 16 vCPUs, summing to 2.8 min.", "r²SCAN relaxation in a fixed cell (16 atoms, 63 k-points, cell with vacuum, 5 steps): 4 s on one H100 GPU.", "r²SCAN relaxation in a fixed cell (40 atoms, 30 k-points, cell with vacuum, 5 steps): 72 s on 16 vCPUs (AMD EPYC).", "r²SCAN single point, 3 runs: from 41 s (4 atoms, 2,340 k-points) to 52 s (16 atoms, 130 k-points, cell with vacuum) on 4 vCPUs (AMD EPYC 9R45), summing to 2.3 min.", "r²SCAN single point (40 atoms, 56 k-points, cell with vacuum): 59 s on 16 vCPUs (AMD EPYC).", "r²SCAN relaxation in a fixed cell, 3 runs (cell with vacuum, 5 steps): from 14 s (12 atoms, 81 k-points) to 58 s (20 atoms, 81 k-points) on 16 vCPUs (AMD EPYC), summing to 1.9 min.", "r²SCAN single point, 3 runs: from 14 s (4 atoms, 2,028 k-points) to 42 s (4 atoms, 2,184 k-points) on 4 vCPUs (AMD EPYC), summing to 83 s.", "r²SCAN single point, 3 runs: from 23 s (8 atoms, 1,248 k-points) to 81 s (20 atoms, 104 k-points, cell with vacuum) on 16 vCPUs (AMD EPYC), summing to 2.7 min.", "Together these used 2.8 vCPU-hours and 4 s of an H100.", "These runs were for 5 cuts of its faces together."]}}